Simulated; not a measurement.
{"subject": "GaSb with Sn on 1.56% of the Ga sites (2.7×10²⁰ cm⁻³)", "series": ["Dopants on 1.56% of the Ga sites of GaSb (2.7×10²⁰ cm⁻³)", "Sn on Ga in GaSb"], "host": {"name": "GaSb", "space_group": "F-43m", "conventional_vectors_ang": {"a": [0.0, 0.0, -6.105], "b": [0.0, 6.105, 0.0], "c": [6.105, 0.0, 0.0]}, "about": "Its lattice was relaxed beforehand in our DFT code, with r²SCAN+rVV10.", "conduction_edge_at": "Γ", "valence_edge_at": "Γ"}, "cell": {"about": "One neutral dopant in a periodic cell with the undoped lattice, so the dopants form an ordered array, all of them substitutional, with no pairs, clusters or compensating defects. It doesn't show whether so much can be dissolved, or how much of it would be active in a real sample. In particular, one neutral dopant can't form a negative DX centre by taking another's electron.", "formula": "Ga63Sb64Sn", "nearest_dopants_apart_ang": 17.3, "vectors_ang": [[0.0, 12.209, 12.209], [12.209, 0.0, 12.209], [12.209, 12.209, 0.0]]}, "structure": {"method": "r²SCAN in VASP 6.6.1 (our patched build), on a k-mesh of 3×3×3, through Γ, with our own optimiser. PBEsol first relaxed 6 starts with no symmetry in a cell of 64 atoms: the dopant on its site, with its neighbours moved out or in, with a bond broken in either of two ways, and shaken. r²SCAN then relaxed the lowest few there, each with the symmetry that it nearly had, and the best once more with no symmetry and a bond stretched. The lowest, and up to three others that might be lower at this concentration, were then relaxed in this cell. A form with less symmetry is taken only if it's lower by about 0.03 eV. In r²SCAN, a dopant whose valence differs from the replaced atom's began with a moment, and unless one is given lost it, or was lower without it. A hybrid's own relaxation, which wasn't run, might trap a carrier that this leaves free.", "site": "Ga site, beside 4 Sb", "point_group": "-43m", "keeps_the_site's_symmetry": true, "dopant's_move_ang": 0.0, "bonds_ang": ["Sb 2.802", "Sb 2.802", "Sb 2.802", "Sb 2.802"], "the_replaced_atom's_bonds_ang": ["Sb 2.643", "Sb 2.643", "Sb 2.643", "Sb 2.643"], "atoms_near_the_dopant_ang": ["Sn 0.000 0.000 0.000", "Sb 1.618 -1.618 -1.618", "Sb 1.618 1.618 1.618", "Sb -1.618 -1.618 1.618", "Sb -1.618 1.618 -1.618"]}, "lattice_strain": {"no_result": "It's left out, as this cell's k-mesh is too coarse. "}, "bands": {"method": "Each method is a self-consistent run in VASP 6.6.1 (our patched build) on the structure above, with a Gaussian smearing of 0.08 eV and no spin–orbit coupling. Our own script unfolds its orbitals by projecting them on the host's Bloch states. A doped cell's band edge is where most of the weight of the host's edge state has gone, so the dopant's own states may lie in the gap beyond it. Where the dopant splits degenerate states, an edge or valley is the mean of those that fold onto one k-point of the cell. Changes are from the same cell with no dopant, and an edge's own shift is against the mean potential at the cores of the host's atoms beyond the dopant's neighbours. A share on an atom is that of the weight within all the atoms' spheres. Carriers count as free where over half of their orbital (or 35%, if that gives a whole number of them) lies on the host's few states nearest the edge, or nearly all on its nearest dozen, and the edge itself holds some. Two filled orbitals that share one such state evenly count as one. The plane waves reach 430 eV, with the PAW files Ga_d_GW, Sb_GW and Sn_d. The undoped host's Fermi surface for that many carriers comes from fine k-meshes of its primitive cell, in the same method, at 0 K, and gives the rigid bands' values. The unfolded band's shift and slope at 2 pairs of k-points then give the values with the dopant, and those with the same carriers in a uniform background in its place. Those points lie away from the array's Bragg planes, on HSE06's surface for the nearest of 0.5, 1, 2 or 3 carriers in the cell. An ordered array also slows an orbital just by mixing in the host's states that it folds nearby, as a random alloy wouldn't. So the slope is divided by that which the same mixture of up to 14 of the nearest would have in the rigid bands. The Fermi level and the edges keep the array's repulsion between those states, except among nearly level ones, whose mean is taken. The optical mass is ne²/ε₀ωp², with ωp unscreened, so a measured plasma edge lies lower by about √ε∞. It has no enhancement by phonons. None of these functionals has the carriers' dynamical screening, which narrows a real doped crystal's gap, and only the hybrid has part of their exchange. The absorption edge is the lowest vertical transition that the carriers don't block, whether or not it's allowed, with no excitons or band tails. The band that holds no carriers is taken to shift as its edge does. The array folds host states near the conduction edge onto each other, and the dopant's self-consistent potential mixes them. The scattering potential is the root-mean-square matrix element between those that first become nearly level, about 0.18 eV from the edge and 0.89 Å⁻¹ apart, times the cell's volume. Where a second band is nearly level at the same wavevector, the mean includes the element with it too, which may be zero by symmetry. In the Born approximation the rate of scattering between them goes as its square. It isn't a mobility, and says nothing of scattering between other states. It's left out where the dopant mixes them strongly with further levels.", "known_error": "The masses missed our check against measured plasma energies: for 10 pairs of host and dopant, HSE06's median error was 32%, and the meta-GGAs' 19 to 34%. In HSE06, Mo in In₂O₃ got no mass, and counts as a miss. P in Ge was within 1%, Sn in In₂O₃ about 10% too light, C in GaAs 45% too heavy, and Nb in SrTiO₃ 65% too light. Two labs' masses for Al in ZnO themselves differ by a factor of 1.8. The rise of the absorption edge, or of the Fermi level over the valence edge, missed our check: for 10 donors in oxides and GaN, HSE06's was always above the measured one, by a median of 0.24 eV, or 82%, and the meta-GGAs' by 0.23 to 0.29 eV. It had the right order in 39 of the 41 pairs of one lab's samples that differ by over 0.05 eV. The gap's narrowing by carriers missed our check: for Si in β-Ga₂O₃ and Zn in GaAs, HSE06 gave only about 12% of that inferred from measurements, and the meta-GGAs about 5%. In our tests on F in ZnO and Al in Si, a cutoff of 620 eV with finer grids moved the meta-GGAs' change of gap, Fermi level and mass by at most 1%. For Al in 54 atoms of Si, a finer k-mesh moved HSE06's by 3%, 1% and under 1%. The array's shape matters. For 147 dopants in two shapes of cell, scaled to one concentration, r²SCAN's change of gap differed by a median of 0.012 eV (28% of it), and for one in ten by over 0.04 eV, or more than its own size. Between two shapes of cell, for 120 donors and acceptors in r²SCAN, the dopant's effect on the Fermi level differed by a median of 0.006 eV (2% of its depth), and for one in ten by over 0.04 eV (9%). Its effect on the mass differed by under 4% of the mass for nine in ten. ", "r²SCAN, a meta-GGA": {"k_mesh": "3×3×3, through Γ", "spin": "It was run without spin.", "outcome": "Each dopant gives 1 free electron to the host's conduction band, or 2.7×10²⁰ cm⁻³.", "gap_change_eV": -0.015, "conduction_edge": {"shift_eV": -0.037, "weight_kept_percent": 93, "on_the_dopant_percent": 2.5}, "valence_edge": {"shift_eV": -0.022, "weight_kept_percent": 100, "on_the_dopant_percent": 0.3}, "next_valleys": [{"band": "conduction", "at": "L", "from_the_edge_when_undoped_eV": 0.194, "change_eV": -0.001}, {"band": "conduction", "at": "0.81 of the way from Γ to X", "from_the_edge_when_undoped_eV": 0.558, "change_eV": -0.014}], "free_electrons": {"with_the_dopant": {"fermi_level_above_the_conduction_edge_eV": 0.424, "fermi_level_above_the_valence_edge_eV": 0.915, "absorption_edge's_rise_eV": 0.424, "optical_mass_in_electron_masses": 0.155, "unscreened_plasma_energy_eV": 1.56}, "undoped_in_a_uniform_background": {"gap_change_eV": 0.0, "fermi_level_above_the_conduction_edge_eV": 0.422, "absorption_edge's_rise_eV": 0.437, "optical_mass_in_electron_masses": 0.151, "unscreened_plasma_energy_eV": 1.58}, "undoped_with_rigid_bands": {"fermi_level_above_the_conduction_edge_eV": 0.424, "absorption_edge's_rise_eV": 0.439, "optical_mass_in_electron_masses": 0.151, "unscreened_plasma_energy_eV": 1.58, "states_at_the_fermi_level_per_eV_cm3": 1.9e+21}, "rigid_bands'_change_with_spin_orbit_coupling": {"fermi_level's_depth_eV": -0.004, "optical_mass_percent": 1}}, "band_at_the_fermi_surface": {"slope_over_the_undoped_band's": 0.98, "at_each_pair_of_k_points": [0.98, 0.97], "with_only_the_seven_nearest_put_down_to_the_array": 0.96, "with_the_array's_own_slowing": 0.92, "weight_kept_percent": 97, "on_the_dopant_percent": 4.6, "mostly_in_its_shell": "s", "on_the_replaced_atom_when_undoped_percent": 0.8}, "scattering_potential_for_electrons_eV_ang3": 53.0}, "TASK, a meta-GGA made for band gaps": {"k_mesh": "3×3×3, through Γ", "spin": "It was run without spin.", "outcome": "Each dopant gives 1 free electron to the host's conduction band, or 2.7×10²⁰ cm⁻³.", "gap_change_eV": -0.043, "conduction_edge": {"shift_eV": -0.066, "weight_kept_percent": 83, "on_the_dopant_percent": 4.2, "split_between": [{"shift_eV": -0.066, "weight_percent": 83}, {"shift_eV": 0.065, "weight_percent": 16}]}, "valence_edge": {"shift_eV": -0.023, "weight_kept_percent": 100, "on_the_dopant_percent": 0.3}, "next_valleys": [{"band": "conduction", "at": "L", "from_the_edge_when_undoped_eV": 0.217, "change_eV": 0.016}, {"band": "conduction", "at": "0.81 of the way from Γ to X", "from_the_edge_when_undoped_eV": 0.67, "change_eV": -0.013}], "free_electrons": {"with_the_dopant": {"fermi_level_above_the_conduction_edge_eV": 0.445, "fermi_level_above_the_valence_edge_eV": 1.308, "absorption_edge's_rise_eV": 0.424, "optical_mass_in_electron_masses": 0.157, "unscreened_plasma_energy_eV": 1.55}, "undoped_in_a_uniform_background": {"gap_change_eV": -0.001, "fermi_level_above_the_conduction_edge_eV": 0.427, "absorption_edge's_rise_eV": 0.448, "optical_mass_in_electron_masses": 0.158, "unscreened_plasma_energy_eV": 1.55}, "undoped_with_rigid_bands": {"fermi_level_above_the_conduction_edge_eV": 0.431, "absorption_edge's_rise_eV": 0.453, "optical_mass_in_electron_masses": 0.158, "unscreened_plasma_energy_eV": 1.55, "states_at_the_fermi_level_per_eV_cm3": 2e+21}}, "band_at_the_fermi_surface": {"slope_over_the_undoped_band's": 1.0, "at_each_pair_of_k_points": [1.04, 0.98], "with_only_the_seven_nearest_put_down_to_the_array": 1.0, "with_the_array's_own_slowing": 1.0, "weight_kept_percent": 96, "on_the_dopant_percent": 6.6, "mostly_in_its_shell": "s", "on_the_replaced_atom_when_undoped_percent": 0.8}, "scattering_potential_for_electrons_eV_ang3": 86.0}, "LAK, a meta-GGA made for gaps and bonding": {"k_mesh": "3×3×3, through Γ", "spin": "It was run without spin.", "outcome": "Each dopant gives 1 free electron to the host's conduction band, or 2.7×10²⁰ cm⁻³.", "gap_change_eV": -0.028, "conduction_edge": {"shift_eV": -0.049, "weight_kept_percent": 78, "on_the_dopant_percent": 4.5, "split_between": [{"shift_eV": -0.049, "weight_percent": 77}, {"shift_eV": 0.03, "weight_percent": 21}]}, "valence_edge": {"shift_eV": -0.021, "weight_kept_percent": 100, "on_the_dopant_percent": 0.3}, "next_valleys": [{"band": "conduction", "at": "L", "from_the_edge_when_undoped_eV": 0.129, "change_eV": 0.014}, {"band": "conduction", "at": "0.81 of the way from Γ to X", "from_the_edge_when_undoped_eV": 0.464, "change_eV": -0.002}], "free_electrons": {"with_the_dopant": {"fermi_level_above_the_conduction_edge_eV": 0.353, "fermi_level_above_the_valence_edge_eV": 1.086, "absorption_edge's_rise_eV": 0.34, "optical_mass_in_electron_masses": 0.165, "unscreened_plasma_energy_eV": 1.51}, "undoped_in_a_uniform_background": {"gap_change_eV": -0.003, "fermi_level_above_the_conduction_edge_eV": 0.348, "absorption_edge's_rise_eV": 0.359, "optical_mass_in_electron_masses": 0.16, "unscreened_plasma_energy_eV": 1.54}, "undoped_with_rigid_bands": {"fermi_level_above_the_conduction_edge_eV": 0.349, "absorption_edge's_rise_eV": 0.363, "optical_mass_in_electron_masses": 0.16, "unscreened_plasma_energy_eV": 1.54, "states_at_the_fermi_level_per_eV_cm3": 2e+21}}, "band_at_the_fermi_surface": {"slope_over_the_undoped_band's": 0.97, "at_each_pair_of_k_points": [0.97, 0.97], "with_only_the_seven_nearest_put_down_to_the_array": 0.96, "with_the_array's_own_slowing": 0.91, "weight_kept_percent": 89, "on_the_dopant_percent": 5.1, "mostly_in_its_shell": "s", "on_the_replaced_atom_when_undoped_percent": 0.8}, "scattering_potential_for_electrons_eV_ang3": 58.0}, "no_result": {"HSE06": "It wasn't run in this cell."}}, "run_times": ["PBEsol relaxation of a doped cell in VASP, 6 runs (64 atoms): 83 to 238 s each on 16 vCPUs (AMD EPYC, Intel Xeon).", "r²SCAN relaxation of a doped cell in VASP, 3 runs (64 to 128 atoms): 585 to 5,033 s each on 32 vCPUs (AMD EPYC, Intel Xeon).", "r²SCAN bands of the doped cell in VASP (128 atoms): 3,900 s on 32 vCPUs (Intel Xeon).", "r²SCAN bands of the undoped cell in VASP (128 atoms): 4,865 s on 32 vCPUs (AMD EPYC).", "r²SCAN bands of the undoped cell with carriers in a uniform background in VASP (128 atoms): 7,520 s on 32 vCPUs (Intel Xeon).", "TASK bands of the doped cell in VASP (128 atoms): 3,744 s on 32 vCPUs (Intel Xeon).", "TASK bands of the undoped cell in VASP (128 atoms): 8,725 s on 32 vCPUs (AMD EPYC).", "TASK bands of the undoped cell with carriers in a uniform background in VASP (128 atoms): 9,955 s on 32 vCPUs (AMD EPYC).", "LAK bands of the doped cell in VASP (128 atoms): 5,610 s on 32 vCPUs (AMD EPYC).", "LAK bands of the undoped cell in VASP (128 atoms): 3,931 s on 32 vCPUs (Intel Xeon).", "LAK bands of the undoped cell with carriers in a uniform background in VASP (128 atoms): 3,638 s on 32 vCPUs (AMD EPYC).", "r²SCAN stress of the doped cell in VASP (128 atoms): 6,645 s on 60 vCPUs (Intel Xeon).", "r²SCAN stress of the undoped cell in VASP (128 atoms): 9,825 s on 60 vCPUs (Intel Xeon)."]}